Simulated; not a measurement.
{"formula": "Ru4Ir5", "space_group": "I4/mmm", "property": "plasma frequency and Fermi velocity", "method": {"name": "r²SCAN", "program": "The DFT code and BoltzTraP2 26.3.1", "known_error": "In our tests on 28 metals, its plasma frequencies missed the measured ones by 13% in the median and were mostly too high, most of all in the magnets Fe and FeSn, at 1.7 and 2.6 times the measured."}, "notes": ["BoltzTraP2 interpolated the bands from 7650 irreducible k-points. The sums over the Fermi surface are at 300 K, without spin–orbit coupling. The plasma frequency is Drude's, unscreened. All electrons are taken to have one mean free path λ, which isn't calculated. Correlations that make electrons heavier are left out."], "structure": {"cell": {"a": 8.096, "c": 3.813}, "sites": [["Ru", "8i", 0.3372, 0, 0], ["Ir", "2a", 0, 0, 0], ["Ir", "8h", 0.332, 0.332, 0]], "relaxed_in": "r²SCAN", "starting_structure": "a calculated one from the Alexandria database"}, "values": {"plasma_frequency_eV": 7.79, "rms_fermi_velocity_1e5_m_per_s": 6.21, "resistivity_times_mean_free_path_1e-16_ohm_m2": 5.51, "lowest_plasma_frequency_eV": 7.58, "highest_plasma_frequency_eV": 8.19, "resistivity_times_mean_free_path_along_best_axis_1e-16_ohm_m2": 4.99, "resistivity_times_mean_free_path_along_worst_axis_1e-16_ohm_m2": 5.82}, "ground_state": {"method": "r²SCAN", "program": "dft", "energy_above_hull_meV_per_atom": 27, "magnetic_order": "none"}, "notes_on_the_results": {"notes": ["The plasma frequency is 7.58 eV in the ab plane and 8.19 along c, with a root mean square of 7.79. On their own k-mesh, these sums have 0.84 states per eV and atom at the Fermi level.", "The resistivity times λ is 5.82 × 10⁻¹⁶ Ω m² in the ab plane and 4.99 along c, with a harmonic mean of 5.51."]}, "run_times": {"this_property": ["r²SCAN single point with band energies, 2 runs (9 atoms, 360 k-points): 26 s (bands at 78 k-points) and 37 s (bands at 159 k-points) on 4 vCPUs (Intel Xeon).", "r²SCAN single point with band energies, 18 runs (9 atoms, 360 k-points): from 14 s (bands at 320 k-points) to 57 s (bands at 957 k-points) on 16 vCPUs (Intel Xeon), summing to 7.7 min.", "BoltzTraP2, band interpolation and Boltzmann transport, 5 runs (9 atoms): from 9 s (11 bands, 78 irreducible k-points) to 65 s (12 bands, 2,730 irreducible k-points) on 4 vCPUs (Intel Xeon), summing to 2.1 min.", "BoltzTraP2, band interpolation and Boltzmann transport (9 atoms, 12 bands, 7,650 irreducible k-points): 4.5 min on 32 vCPUs (AMD EPYC).", "Together these used 4.7 vCPU-hours."]}}